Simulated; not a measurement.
{"formula": "MoCrNi6", "space_group": "Fmmm", "property": "plasma frequency and Fermi velocity", "method": {"name": "r²SCAN", "program": "The DFT code and BoltzTraP2 26.3.1", "known_error": "In our tests on 28 metals, its plasma frequencies missed the measured ones by 13% in the median and were mostly too high, most of all in the magnets Fe and FeSn, at 1.7 and 2.6 times the measured."}, "notes": ["BoltzTraP2 interpolated the bands from 1320 irreducible k-points. The sums over the Fermi surface are at 300 K, without spin–orbit coupling. The plasma frequency is Drude's, unscreened. All electrons are taken to have one mean free path λ, which isn't calculated. Correlations that make electrons heavier are left out.", "These are the figures of the magnetic order that is given, and can change much with that order.", "The remaining notes are on the crystal's structure and ground state.", "r²SCAN puts the magnetic metals Cr, Fe and Co too low in energy beside many of their compounds, so one that has been made can seem unstable, most of all where that element is among its competing phases.", "r²SCAN can give a metal moments that are too large, or that the real one lacks, and can choose the wrong order."], "structure": {"cell": {"a": 5.039, "b": 7.164, "c": 10.023}, "sites": [["Mo", "4a", 0, 0, 0], ["Cr", "4b", 0, 0, 0.5], ["Ni", "8i", 0, 0, 0.2501], ["Ni", "16j", 0.25, 0.25, 0.1287]], "relaxed_in": "r²SCAN", "starting_structure": "a calculated one from the Alexandria database"}, "values": {"plasma_frequency_eV": 2.67, "rms_fermi_velocity_1e5_m_per_s": 1.88, "resistivity_times_mean_free_path_1e-16_ohm_m2": 14.5, "lowest_plasma_frequency_eV": 2.52, "highest_plasma_frequency_eV": 2.79, "resistivity_times_mean_free_path_along_best_axis_1e-16_ohm_m2": 13.0, "resistivity_times_mean_free_path_along_worst_axis_1e-16_ohm_m2": 16.1}, "ground_state": {"method": "r²SCAN", "program": "dft", "energy_above_hull_meV_per_atom": 70, "magnetic_order": "antiferromagnetic"}, "notes_on_the_results": {"notes": ["The plasma frequency is 2.79 eV along a, 2.68 along b and 2.52 along c, with a root mean square of 2.67. On their own k-mesh, these sums have 0.87 states per eV and atom at the Fermi level.", "The resistivity times λ is 13.0 × 10⁻¹⁶ Ω m² along a, 14.8 along b and 16.1 along c, with a harmonic mean of 14.5."]}, "run_times": {"this_property": ["r²SCAN single point with band energies, 15 runs (16 atoms, 576 k-points, spin-polarised): from 44 s (bands at 90 k-points) to 71 s (bands at 264 k-points) on 16 vCPUs (AMD EPYC), summing to 15 min.", "BoltzTraP2, band interpolation and Boltzmann transport, 4 runs (16 atoms): from 7 s (26 bands, 90 irreducible k-points) to 17 s (28 bands, 1,320 irreducible k-points) on 4 vCPUs (AMD EPYC), summing to 43 s.", "Together these used 4.0 vCPU-hours."]}}